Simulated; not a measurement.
{"formula": "TaMn2", "space_group": "P6_3/mmc", "property": "core-level shift in X-ray photoemission", "of": {"line": "Mn 2p", "reference": "ferromagnetic MnP, in space group 62"}, "method": {"name": "r²SCAN without spin–orbit coupling, with a core electron lifted to the Fermi level on one atom in a supercell of 48 atoms, and the valence electrons relaxed (ΔSCF). Our own script subtracts the reference crystal's result", "program": "VASP 6.6.1", "known_error": "Our only tests on magnets were ten lines of Fe, Co, Ni, NiO, Co₃Sn₂S₂, CuBi₂O₄ and VN (to which r²SCAN gives moments), of which divalent Cu's lay 1.5 eV below the measured one, and the others from 0.7 below to 0.4 above, while in ionic oxides without moments most lines were about 1 eV too high."}, "notes": ["A positive shift is a higher binding energy than the reference's. The initial-state part is from the level's depth in the ground state, and the screening part is positive where the hole is screened less well than in the reference. Satellites, vibrations and surfaces are left out.", "The level's depth is from the crystal's own cell, and the screening part from two runs of the supercell with the same settings, with the hole and without. There the hole's atom is a species of its own, and the others may have softer PAW files.", "The reference was calculated at its measured structure.", "The remaining notes are on the crystal's structure and ground state.", "A non-collinear magnetic order, of which none was calculated, may be lower.", "r²SCAN can give a metal moments that are too large, or that the real one lacks, and can choose the wrong order."], "caution": "Some of these results are doubtful; see the notes after them.", "structure": {"cell": {"a": 4.972, "c": 7.988}, "sites": [["Ta", "4f", "1/3", "2/3", 0.0683], ["Mn", "2a", 0, 0, 0], ["Mn", "6h", 0.8284, 0.6568, 0.25]], "relaxed_in": "r²SCAN", "starting_structure": "a calculated one from the Materials Project"}, "values": {"binding_energy_shift_eV": null, "counted_from": "the Fermi level", "reference_counted_from": "the Fermi level"}, "ground_state": {"method": "r²SCAN", "program": "our DFT code", "energy_above_hull_meV_per_atom": 0, "magnetic_order": "antiferromagnetic"}, "notes_on_the_results": {"notes": ["With the hole, its atom's moment went from 2.7 to −1.9 μB, which is more than an electron that screens it could do. The electrons have probably ended in another spin state, so these numbers aren't counted as this crystal's values.", "These are the figures that aren't counted. Mn1: 638.67 eV, which is 0.03 lower than in ferromagnetic MnP: +0.19 from the level's depth in the ground state, and −0.22 from the screening of the hole. Mn2: 638.77 eV, which is 0.07 higher than in ferromagnetic MnP: −0.18 from the level's depth in the ground state, and +0.25 from the screening of the hole. Their mean over the atoms is 638.74 eV, which is 0.04 higher than in ferromagnetic MnP: −0.09 from the level's depth in the ground state, and +0.13 from the screening of the hole.", "The spins were started in the crystal's antiferromagnetic order. The calculated moment on Mn, if it is real, would split the line into a multiplet. That is left out, since the level is averaged over both spins, so a spectrum's tallest peak may lie elsewhere. The hole changes its atom's valence moment from 2.8 to 2.3 μB at Mn2. A real line then has satellites, and this is the energy of its best screened part.", "In the reference, the hole changes its atom's moment from 1.9 to 0.3 μB, which is part of the screening there.", "The remaining notes are on the crystal's structure and ground state.", "In its magnetic order, a distortion strains the crystal by up to 1.1% and shifts atoms by up to 0.06 Å, which is averaged out in the structure that is given."]}, "run_times": {"this_property": ["VASP, r²SCAN ground state with its core levels, 2 runs (spin-polarised): 4.5 min (8 atoms, 896 k-points) and 47 min (24 atoms, 240 k-points) on 16 vCPUs (Intel Xeon).", "VASP, r²SCAN ΔSCF core-level binding energy from a ground state and a core-hole run, 3 runs (spin-polarised): from 39 min (32 atoms, 4×4×4 k-mesh) to 75 min (48 atoms, 32 k-points) on 16 vCPUs, summing to 3.1 h.", "Together these used 63 vCPU-hours.", "Its runs, timed or not, include those on its reference."]}}